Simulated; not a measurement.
{"formula": "Ba2SrIn2O6", "space_group": "I4/mmm", "property": "electric field gradients and quadrupole couplings", "method": {"name": "r²SCAN", "program": "dft", "known_error": "In our tests on 74 crystals, 83 quadrupole couplings of various elements lay typically 10% from the measured ones, and within 25% four times in five, though small ones can be far off."}, "notes": ["The gradients are for atoms at rest. Vzz is the tensor's principal value of largest size. A coupling is the size of eQVzz/h, for the isotope's tabulated quadrupole moment Q (Stone, IAEA, INDC(NDS)-0833, 2021). A site's number counts its element's sites in the structure's order.", "Spin–orbit coupling is left out, which can move the gradients at and beside In. In our tests it moved some heavy elements' by next to nothing, and Bi's in Bi₂Se₃ by over half.", "The remaining notes are on the crystal's structure and ground state.", "The gap of an oxide of Zn, Cd, In or tetravalent Sn in r²SCAN is often half the real one."], "structure": {"cell": {"a": 4.164, "c": 21.046}, "sites": [["Ba", "4e", 0, 0, 0.1814], ["Sr", "2a", 0, 0, 0], ["In", "4e", 0, 0, 0.4033], ["O", "4e", 0, 0, 0.3038], ["O", "8g", 0, 0.5, 0.0775]], "relaxed_in": "r²SCAN", "starting_structure": "a calculated one, made by putting other elements into a structure from the Materials Project or the Crystallography Open Database and relaxing it with the learned potential PET-OMat"}, "values": {"sites": {"Ba": {"Vzz_1e21_V_per_m2": -8.51, "asymmetry": 0.0, "isotope": "137Ba", "quadrupole_coupling_size_MHz": 48.6, "highest_NQR_line_MHz": 24.3}, "Sr": {"Vzz_1e21_V_per_m2": -3.28, "asymmetry": 0.0, "isotope": "87Sr", "quadrupole_coupling_size_MHz": 24.2, "highest_NQR_line_MHz": 4.03}, "In": {"Vzz_1e21_V_per_m2": 6.5, "asymmetry": 0.0, "Vzz_axis": "along c (towards a neighbouring O)", "isotope": "115In", "quadrupole_coupling_size_MHz": 121, "highest_NQR_line_MHz": 20.2}, "O1": {"Vzz_1e21_V_per_m2": 3.61, "asymmetry": 0.0, "isotope": "17O", "quadrupole_coupling_size_MHz": 2.24, "highest_NQR_line_MHz": 0.671}, "O2": {"Vzz_1e21_V_per_m2": 8.61, "asymmetry": 0.41, "isotope": "17O", "quadrupole_coupling_size_MHz": 5.33, "highest_NQR_line_MHz": 1.55}}}, "ground_state": {"method": "r²SCAN", "program": "dft", "energy_above_hull_meV_per_atom": 0, "magnetic_order": "none"}, "notes_on_the_results": {"notes": ["By Löwdin's projections, In's p orbital along the axis of Vzz holds 0.42 electrons, and the two across it 0.43 each on average. These counts move charge from anions to cations, so they compare only between sites with like neighbours, and to about 0.03 electron. In our tests an imbalance of under 0.2 electron followed the gradient poorly."]}, "run_times": {"this_property": ["r²SCAN single point with electric field gradients (11 atoms, 243 k-points): 10 s on 4 vCPUs (AMD EPYC).", "r²SCAN single point (11 atoms, 243 k-points): 10 s on 4 vCPUs (AMD EPYC).", "Together these used 80 vCPU-seconds."]}}